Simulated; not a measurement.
{"formula": "C15H19N", "space_group": "P-1", "property": "refractive index and optical absorption", "method": {"name": "r²SCAN+rVV10 by independent particles, moved to HSE06's gap, without excitons, local fields, phonons or spin–orbit coupling", "program": "dft", "known_error": "In our tests on three crystals of molecules or rare-gas atoms the refractive index was 6 to 9% too high, partly because their relaxed cells are denser than the measured ones."}, "notes": ["Local fields, which are strong in a molecule or a molecular ion, would lower the index most along its bonds, and can halve the birefringence.", "The onsets rest on HSE06's gap, which is too narrow in such crystals, and leave out excitons, which lower a real edge and so take back much of that error, or reverse it. In our two tests, that gap lay 0.3 and 0.4 eV above the measured edge of absorption.", "Coordinates of k are in the reciprocal axes of the conventional cell.", "The remaining notes are on the crystal's structure and ground state.", "In a crystal of molecules, the gap in r²SCAN+rVV10 was typically 35 to 45% narrower than by G₀W₀ in our tests."], "values": {"refractive_index_at_long_wavelengths": 1.71, "electronic_permittivity": 2.91, "refractive_index_at_589_nm": 1.74, "refractive_index_at_589_nm_by_polarisation": {"at 33° from b": 1.61, "at 46° from a": 1.75, "at 37° from c": 1.84}, "birefringence_at_long_wavelengths": 0.213, "birefringence_at_589_nm": 0.238, "abbe_number": 34, "onset_of_direct_absorption_at_1_per_μm_eV": 4.76, "onset_above_band_gap_eV": 0.05, "onset_of_direct_absorption_at_10_per_μm_eV": 5.86, "direct_absorption_at_589_nm_per_μm": 0, "efficiency_of_an_ideal_solar_cell_0.5_μm_thick_by_direct_absorption_percent": 0.0}, "structure": {"cell": {"a": 5.693, "b": 10.206, "c": 10.755, "alpha": 68.99, "beta": 87.6, "gamma": 79.82}, "sites": [["C", "2i", 0.0226, 0.1416, 0.3414], ["C", "2i", 0.0271, 0.8124, 0.9298], ["C", "2i", 0.0582, 0.7873, 0.0753], ["C", "2i", 0.1638, 0.2273, 0.1167], ["C", "2i", 0.1675, 0.8995, 0.7042], ["C", "2i", 0.1883, 0.2044, 0.2516], ["C", "2i", 0.1924, 0.8763, 0.8387], ["C", "2i", 0.2726, 0.4231, 0.6125], ["C", "2i", 0.2923, 0.3179, 0.543], ["C", "2i", 0.3382, 0.5641, 0.1287], ["C", "2i", 0.3429, 0.6961, 0.263], ["C", "2i", 0.3817, 0.8292, 0.2853], ["C", "2i", 0.4303, 0.5036, 0.7882], ["C", "2i", 0.4369, 0.4171, 0.6997], ["C", "2i", 0.4686, 0.7844, 0.4296], ["H", "2i", 0.0405, 0.1248, 0.4462], ["H", "2i", 0.0341, 0.8898, 0.0897], ["H", "2i", 0.0811, 0.2703, 0.8671], ["H", "2i", 0.1117, 0.5034, 0.5937], ["H", "2i", 0.1448, 0.2573, 0.5752], ["H", "2i", 0.1901, 0.5091, 0.1785], ["H", "2i", 0.1934, 0.6544, 0.326], ["H", "2i", 0.2184, 0.9086, 0.2662], ["H", "2i", 0.2635, 0.3742, 0.4353], ["H", "2i", 0.295, 0.2753, 0.0468], ["H", "2i", 0.2976, 0.9492, 0.6349], ["H", "2i", 0.2733, 0.4923, 0.8512], ["H", "2i", 0.3376, 0.2359, 0.2863], ["H", "2i", 0.3422, 0.9062, 0.8749], ["H", "2i", 0.3476, 0.562, 0.0279], ["H", "2i", 0.3346, 0.7316, 0.4955], ["H", "2i", 0.4196, 0.6176, 0.733], ["H", "2i", 0.4826, 0.8781, 0.4539], ["H", "2i", 0.4834, 0.1235, 0.7839], ["N", "2i", 0.2963, 0.7111, 0.1252]], "relaxed_in": "r²SCAN+rVV10", "starting_structure": "a measured one from the Crystallography Open Database"}, "ground_state": {"method": "r²SCAN+rVV10", "program": "dft", "energy_above_hull_meV_per_atom": 134, "magnetic_order": "none"}, "notes_on_the_results": {"notes": ["Every transition is moved up by 1.01 eV, which makes the least direct gap 4.74 eV, as in HSE06. The band gap in HSE06 is 4.71 eV, and without phonons nothing is absorbed between the two.", "The transition across r²SCAN+rVV10's least direct gap, at the zone-boundary point k = (0.5, 0.5, 0), is weak: its Kane energy 2|p|²/m is 0.07 eV, as a mean over polarisations. The first transition at that point whose mean Kane energy is 1 eV or more lies 1.26 eV higher.", "Some polarisation reaches 1 per μm at 4.74 eV, and at 5.05 eV all of them do, a spread of 0.31 eV. The first polarisation lies at 26° from b and the last at 43° from a, 82° apart.", "Up to 12 eV, the mean ε₂, smoothed by 0.1 eV, has a peak of 6.8 at 6.2 eV."]}, "run_times": {"this_property": ["HSE06 single point with band energies (70 atoms, 12 k-points, bands at 5 k-points): 32 s on 32 vCPUs (AMD EPYC).", "r²SCAN+rVV10 single point with independent-particle optics (70 atoms, 36 k-points, 18-point k-mesh for the optics, 236 bands, k·p interpolation between the k-points): 63 s on 16 vCPUs (Intel Xeon).", "r²SCAN+rVV10 single point with independent-particle optics (70 atoms, 36 k-points, 1 k-point for the optics, 100 empty bands): 27 s on 16 vCPUs (AMD EPYC).", "Together these used 41 vCPU-minutes."]}}